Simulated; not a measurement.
{"formula": "CsScInCl6", "space_group": "P312", "property": "effective masses", "method": {"name": "r²SCAN+rVV10 without spin–orbit coupling or phonons, as the bare bands' conductivity masses, averaged over each edge's carriers at 300 K", "program": "The DFT code and BoltzTraP2 26.3.1"}, "notes": ["A carrier's mass is the harmonic mean over directions.", "The distance to the next band is the least at one k-point, among the states within 0.1 eV of the edge.", "The masses are averaged over magnetic domains.", "Spin–orbit coupling on its heavy atoms can change the masses markedly.", "The moments are held in their order, which a real crystal may have lost at 300 K. Another order, even of nearly the same energy, can halve or double a heavy mass.", "Values are capped at 50 mₑ. A heavier mass is only rough, and the interpolation's noise can make it far too light.", "The remaining notes are on the crystal's structure and ground state.", "r²SCAN+rVV10 can choose the wrong magnetic order, or give one to a crystal that really has none."], "caution": "Some of these results are doubtful; see the notes after them.", "structure": {"cell": {"a": 6.856, "c": 7.493}, "sites": [["Cs", "1a", 0, 0, 0], ["Sc", "1d", "1/3", "2/3", 0.5], ["In", "1f", "2/3", "1/3", 0.5], ["Cl", "6l", 0.0243, 0.384, 0.3059]], "relaxed_in": "r²SCAN+rVV10", "starting_structure": "a calculated one from the Alexandria database"}, "values": {"electron_mass_mₑ": 12, "electron_masses_by_direction_mₑ": {"in the ab plane": 8.0, "along c": "over 50"}, "electron_density_of_states_mass_mₑ": 8.7, "effective_density_of_conduction_states_at_300_K_per_cm3": 6.4e+20, "distance_to_the_next_conduction_band_of_its_spin_eV": 1.12, "hole_mass_mₑ": 12, "hole_masses_by_direction_mₑ": {"in the ab plane": 8.3, "along c": "over 50"}, "hole_density_of_states_mass_mₑ": 10, "effective_density_of_valence_states_at_300_K_per_cm3": 8.2e+20, "distance_to_the_next_valence_band_of_its_spin_eV": "over 3"}, "ground_state": {"method": "r²SCAN+rVV10", "program": "dft", "energy_above_hull_meV_per_atom": 118, "magnetic_order": "antiferromagnetic"}, "notes_on_the_results": {"notes": ["Electrons: 7.97 mₑ in the ab plane and 230 along c, with a harmonic mean of 11.8. Their density-of-states mass, with all bands and valleys, is 8.67 mₑ. At the edge's own wavevector, the next band of its spin lies 1.23 eV higher. Among the states within 0.1 eV of the edge, that vertical distance falls to about 1.12 eV.", "Holes: 8.28 mₑ in the ab plane and 220 along c, with a harmonic mean of 12.2. Their density-of-states mass, with all bands and valleys, is 10.2 mₑ. At the edge's own wavevector, the next band of its spin lies 3.25 eV lower. Among the states within 0.1 eV of the edge, that vertical distance falls to about 3.15 eV.", "The gap of these bands, 0.43 eV, is well under HSE06's, 0.96, so their edges may be other states than the real ones, or have other shapes.", "The magnetic cell is twice as large as the crystal's primitive cell. That folds the bands, so the next band can be the same one, brought from another wavevector.", "The remaining notes are on the crystal's structure and ground state.", "In r²SCAN+rVV10, a gap as narrow as this crystal's is often half the real one, or less."], "on_the_method": {"known_error": "We have no test on magnets or on bands as narrow as its electrons' and holes', whose masses depend strongly on the functional, and whose real carriers often hop as small polarons."}}, "run_times": {"this_property": ["r²SCAN+rVV10 single point with band energies, 4 runs (18 atoms, 96 k-points, spin-polarised): from 61 s (bands at 33 k-points) to 3.5 min (bands at 320 k-points) on 16 vCPUs (Intel Xeon), summing to 10 min.", "BoltzTraP2, band interpolation and Boltzmann transport (18 atoms, 4 bands, 201 irreducible k-points): 3 s on 4 vCPUs (Intel Xeon).", "Together these used 2.8 vCPU-hours."]}}